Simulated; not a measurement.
{"formula": "FeCo2Al8", "space_group": "Immm", "property": "electric field gradients and quadrupole couplings", "method": {"name": "r²SCAN", "program": "dft", "known_error": "In our tests on 74 crystals, none a known magnet or with a U, 83 quadrupole couplings lay typically 10% from the measured ones, but small ones can be far off, and in four salts with nearly degenerate d orbitals Fe's Mössbauer splittings were mostly 1.6 to 3 times too large."}, "notes": ["The gradients are for atoms at rest. Vzz is the tensor's principal value of largest size. A coupling is the size of eQVzz/h, for the isotope's tabulated quadrupole moment Q (Stone, IAEA, INDC(NDS)-0833, 2021). A site's number counts its element's sites in the structure's order.", "The gradients are those of the magnetic state, whose order, uneven filling of the orbitals or slight distortion can give a site a gradient or an asymmetry that the structure's symmetry forbids. Where it makes a site's atoms differ, the largest is given. An NQR line leaves out the hyperfine field of that order, which would split it.", "The remaining notes are on the crystal's structure and ground state.", "r²SCAN puts the magnetic metals Cr, Fe and Co too low in energy beside many of their compounds, so one that has been made can seem unstable, most of all where that element is among its competing phases.", "r²SCAN can give a metal moments that are too large, or that the real one lacks, and can choose the wrong order."], "caution": "Some of these results are doubtful; see the notes after them.", "structure": {"cell": {"a": 3.939, "b": 7.107, "c": 10.679}, "sites": [["Fe", "2a", 0, 0, 0], ["Co", "4i", 0, 0, 0.2987], ["Al", "4h", 0, 0.18, 0.5], ["Al", "4j", 0.5, 0, 0.14], ["Al", "8l", 0, 0.2819, 0.1614]], "relaxed_in": "r²SCAN", "starting_structure": "a calculated one from the Alexandria database"}, "values": {"sites": {"Fe": {"Vzz_1e21_V_per_m2": -3.2, "asymmetry": 0.52}, "Co": {"Vzz_1e21_V_per_m2": 3.83, "asymmetry": 0.38, "isotope": "59Co", "quadrupole_coupling_size_MHz": 38.9, "highest_NQR_line_MHz": 8.22}, "Al1": {"Vzz_1e21_V_per_m2": -2.25, "asymmetry": 0.44, "Vzz_axis": "along c", "isotope": "27Al", "quadrupole_coupling_size_MHz": 7.98, "highest_NQR_line_MHz": 2.31}, "Al2": {"Vzz_1e21_V_per_m2": 3.74, "asymmetry": 0.47, "Vzz_axis": "along b", "isotope": "27Al", "quadrupole_coupling_size_MHz": 13.2, "highest_NQR_line_MHz": 3.82}, "Al3": {"Vzz_1e21_V_per_m2": 1.28, "asymmetry": 0.19, "Vzz_axis": "along c", "isotope": "27Al", "quadrupole_coupling_size_MHz": 4.55, "highest_NQR_line_MHz": 1.36}}}, "ground_state": {"method": "r²SCAN", "program": "dft", "energy_above_hull_meV_per_atom": 61, "magnetic_order": "antiferromagnetic"}, "notes_on_the_results": {"notes": ["By Löwdin's projections, Al1's p orbital along the axis of Vzz holds 0.83 electrons, and the two across it 0.74 each on average; Al2's p orbital along the axis of Vzz holds 0.57 electrons, and the two across it 0.80 each on average; Al3's p orbital along the axis of Vzz holds 0.71 electrons, and the two across it 0.78 each on average. These counts move charge from anions to cations, so they compare only between sites with like neighbours, and to about 0.03 electron. In our tests such counts followed large changes of a gradient, but not always those of about 10%.", "At Fe and Co, a coarser mesh of k-points may change the gradient by up to a quarter, or by 0.04 × 10²¹ V/m² where it is small."]}, "run_times": {"this_property": ["r²SCAN single point with electric field gradients, 2 runs (22 atoms, spin-polarised): 38 s (320 k-points) and 81 s (648 k-points) on 16 vCPUs (AMD EPYC).", "r²SCAN single point (22 atoms, 320 k-points, spin-polarised): 40 s on 16 vCPUs (AMD EPYC).", "Together these used 42 vCPU-minutes."]}}